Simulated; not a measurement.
{"formula": "ScPd4Au5", "space_group": "P-1", "property": "orbital make-up of the electronic states", "method": {"name": "r²SCAN, with Löwdin's projections of the states", "program": "our DFT code", "known_error": "In our tests on 61 crystals, our DFT code and VASP agreed within 0.05 eV on a centre and 1 point on a share nine times in ten, but another choice of orbitals often changes a share by 10 to 60% of itself, and typically moves a centre by 0.1 eV, or by 0.3 for an early metal's d and 0.7 for a metal's p."}, "notes": ["Our DFT code projects the states on free atoms' orbitals, made orthogonal by Löwdin's method, and our own script averages over energy, so counts and shares are approximate.", "A shell's centre is the mean energy of the middle 80% of its filled states, over all its element's atoms, and its marks are the means around their 10% and 90% points. Its count includes its share of the bonds, so a formally empty shell has one too.", "Energies are from the Fermi level, and states are counted down to −12 eV, or −17 for Sc 3d. A shell may have gaps between its marks, so its centre is a mean and needn't be a level. Weight in a distant band can pull a mark far out, and the centre too.", "Densities of states are of both spins, and are converged to about 5%, except beside narrow peaks and in dips. Those at the Fermi level are averaged over about 0.1 eV, so beside a steep edge they take in its tail.", "The d shell of Sc is wide enough to take in part of the neighbours' states, so its weight in the filled states and at the Fermi level can be too high.", "These states are calculated without spin–orbit coupling, which would split Au 5d."], "caution": "Some of these results are doubtful; see the notes after them.", "values": {"filled_shells": {"Sc 3d": {"electrons_per_atom": 1.7, "centre_eV": -3.11, "lower_mark_eV": -5.9, "upper_mark_eV": -0.7}, "Pd 4d": {"electrons_per_atom": 9.4, "centre_eV": -2.48, "lower_mark_eV": -5.0, "upper_mark_eV": -1.0}, "Au 5d": {"electrons_per_atom": 9.7, "centre_eV": -4.4, "lower_mark_eV": -6.1, "upper_mark_eV": -2.0}}, "states_at_the_fermi_level_per_eV_per_atom": 0.3, "mean_states_per_eV_per_atom_in_ranges_from_the_fermi_level": {"−1.5 to 0 eV": 0.89, "−0.3 to 0 eV": 0.31, "0 to 0.3 eV": 0.29, "0 to 1.5 eV": 0.37}, "shares_at_the_fermi_level_percent": {"Pd 4d": 28, "Au 5d": 16, "Sc 3d": 11, "the rest": 46}, "states_at_the_fermi_level_per_eV_per_atom_of_its_element": {"Sc 3d": 0.32, "Pd 4d": 0.21, "Au 5d": 0.095}}, "structure": {"cell": {"a": 4.88, "b": 5.715, "c": 6.449, "alpha": 76.22, "beta": 74.9, "gamma": 75.72}, "sites": [["Sc", "1a", 0, 0, 0], ["Pd", "2i", 0.1965, 0.2948, 0.6073], ["Pd", "2i", 0.3966, 0.1012, 0.2004], ["Au", "1c", 0, 0.5, 0], ["Au", "2i", 0.2033, 0.8012, 0.5967], ["Au", "2i", 0.399, 0.6056, 0.1993]], "relaxed_in": "r²SCAN", "starting_structure": "a calculated one from the Alexandria database"}, "ground_state": {"method": "r²SCAN", "program": "our DFT code", "energy_above_hull_meV_per_atom": 15, "magnetic_order": "none"}, "notes_on_the_results": {"notes": ["Within 1.5 eV of the Fermi level the density of states, per eV and atom and averaged over about 0.1 eV, is highest (1.71) at the lower end of that range. Within 1.5 eV of the Fermi level it is lowest (0.28) at +0.15 eV.", "The rest of the states lies in shells that aren't named, such as most elements' outer s, or in no orbital, as between the atoms. At the Fermi level it is so large that the named shells are a poor description. Most metals' empty p shells aren't projected on, so their neighbours' counts and shares take in part of that weight."]}, "run_times": {"this_property": ["Our DFT code, r²SCAN single point with density of states (10 atoms, 336 k-points, 1,848-point k-mesh for the density of states): 84 s on 16 vCPUs (AMD EPYC)."]}}